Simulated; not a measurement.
{"subject": "Segregation of Ag to the coincidence interface of Cu(001) with TiN(001)", "series": ["Guests at the coincidence interface of Cu(001) with TiN(001), in which the guest changes", "Ag at the interfaces of Cu (fcc), in which the other material or the faces that meet changes"], "method": "Plane-wave PAW r²SCAN, at a cutoff of 510 eV, with no spin–orbit coupling, zero-point energy or entropy. The periodic cell has 177 sites and one guest for every 0.83 nm² of the interface, 9.1 Å from its images. Its size is fixed, and its second interface, whose atoms are held, is 15.0 Å away across the Cu. The learned potential PET-MAD proposed forms at the interface from 29 starts. r²SCAN relaxed 7 of those forms, mostly the likeliest to be lowest. The perfect crystal, in a cell of 108 sites, was searched likewise. The starts had the guest both on sites and in holes, and an atom that it replaces goes to the perfect crystal. A guest beside a vacancy wasn't tried, and a large one may lie lower there. Nor was it tried on the sites of the TiN or inside that, where it may lie lower. Relaxations ran to 0.015 eV/Å, looser than the program's default, on 5 k-points with a Gaussian smearing of 0.25 eV. Each energy is a single point on 30 k-points, at a smearing of 0.15 eV, with a search for lower electronic states, extrapolated to no smearing. In those the program solves a few k-points and interpolates to the rest, which isn't its default, and the search's trials take a coarser mesh. The other cells' meshes are about as dense. The other methods are such single points on r²SCAN's lowest structures, scaled to their own volume of Cu: PBEsol (480 eV, lengths × 0.9964) and RPBE (480 eV, lengths × 1.0269). Neighbours are an element's atoms up to 1.25 times as far as its nearest. A segregation energy is a form's energy less that of the guest's lowest form in the perfect crystal, so a negative one means that the interface binds it. Whether the guest would dissolve or precipitate isn't tested.", "known_errors": "In our tests on 6 cases at interfaces, twice the area moved the lowest segregation energy by 0.04 eV on average (8% of the mean size, and at most 0.11 eV), and the change in the work of separation by 0.07 eV on average (8% of the mean size, and at most 0.18 eV). Harder searches on other potentials found a form over 0.05 eV lower, in the bulk or at the interface, in none of 20 random cases, and on the faces in 4 of 20. None of those tests had a compound wire or SiO2. ", "lab_check": "Too few measurements could be compared to pass or fail our segregation energies at interfaces. Against the only one, a loosely measured enthalpy at Al's interface with Al₂O₃, r²SCAN bound the guest too weakly, by 57% of the measured size.", "clean_interface": {"method": "r²SCAN", "surface_cells_of_wire_and_partner": [13, 9], "angle_between_their_shortest_lattice_vectors_deg": 33.7, "wire_strain_percent": 0, "partner_principal_strains_percent": [1.5, 1.5], "wire_thickness_A": 15.0, "partner_thickness_A": 8.6, "wire_atoms_in_a_full_layer": 13, "wire_atoms_added_at_the_interface": 1, "wires_outer_layers": [{"atoms": 14, "spacing_from_the_partners_first_layer_A": 2.32}], "pairs_across_the_interface": {"Cu-N": {"shortest_A": 1.99, "within_2.44_A": {"pairs_per_nm2": 7.2, "mean_A": 2.01}}, "Cu-Ti": {"shortest_A": 2.67, "within_3.5_A": {"pairs_per_nm2": 45.7, "mean_A": 2.96}}}, "work_of_separation_J_m2": 1.44, "parted_face": "The faces keep the interface's own arrangement or number of atoms, so they aren't both perfect.", "work_of_adhesion_against_a_perfect_face_J_m2": 1.32, "work_of_parting_one_layer_within_the_wire_J_m2": 2.85, "found_by": "learned potentials' searches over translations and the number of the wire's atoms, with the lowest forms relaxed in r²SCAN. The orientation and termination were chosen, and the interface was kept sharp."}, "in_the_perfect_crystal": [{"form": "in place of Cu", "r²SCAN": {"site_without_the_guest": {"neighbours": "12 Cu at a mean 2.53 Å", "Voronoi_volume_A3": 11.4}, "guest_to_neighbours_A": {"Cu": [2.59, 2.59, 2.59, 2.59, 2.59, 2.59, 2.59, 2.59, 2.59, 2.59, 2.59, 2.59]}, "guest_Voronoi_volume_A3": 12.3, "largest_move_of_the_host_A": 0.06, "guest_Bader_charge_e": -0.17}}], "at_the_interface": [{"form": "in place of Cu, 2.6 Å from the plane (the roomiest site)", "such_places_per_nm2": 2.41, "r²SCAN": {"site_without_the_guest": {"neighbours": "13 Cu at a mean 2.70 Å", "Voronoi_volume_A3": 13.3}, "guest_to_neighbours_A": {"Cu": [2.57, 2.58, 2.61, 2.65, 2.68, 2.75, 2.75, 2.77, 2.78, 2.78, 2.82, 2.98, 3.0, 3.2]}, "guest_Voronoi_volume_A3": 14.2, "largest_move_of_the_host_A": 0.14, "guest_Bader_charge_e": -0.08, "segregation_energy_eV": -0.59}}, {"form": "in place of Cu, 1.3 Å from the plane", "such_places_per_nm2": 2.41, "r²SCAN": {"site_without_the_guest": {"neighbours": "8 Cu at a mean 2.52 Å, 1 N at a mean 2.57 Å and 3 Ti at a mean 3.12 Å", "Voronoi_volume_A3": 12.7}, "guest_to_neighbours_A": {"N": [2.53], "Cu": [2.53, 2.56, 2.61, 2.63, 2.65, 2.65, 2.69, 2.74, 3.14], "Ti": [2.79, 3.13, 3.42]}, "guest_Voronoi_volume_A3": 14.1, "largest_move_of_the_host_A": 0.2, "guest_Bader_charge_e": -0.18, "segregation_energy_eV": -0.3}}, {"form": "in place of Cu, 3.0 Å from the plane", "such_places_per_nm2": 2.41, "r²SCAN": {"site_without_the_guest": {"neighbours": "12 Cu at a mean 2.56 Å", "Voronoi_volume_A3": 12.0}, "guest_to_neighbours_A": {"Cu": [2.58, 2.59, 2.6, 2.6, 2.63, 2.65, 2.66, 2.66, 2.7, 2.73, 2.74, 2.77]}, "guest_Voronoi_volume_A3": 13.4, "largest_move_of_the_host_A": 0.34, "guest_Bader_charge_e": -0.11, "segregation_energy_eV": -0.28}}, {"form": "in place of Cu, 1.4 Å from the plane", "such_places_per_nm2": 2.41, "r²SCAN": {"site_without_the_guest": {"neighbours": "9 Cu at a mean 2.53 Å, 2 Ti at a mean 3.06 Å and 2 N at a mean 3.10 Å", "Voronoi_volume_A3": 12.6}, "guest_to_neighbours_A": {"Cu": [2.52, 2.57, 2.59, 2.59, 2.6, 2.62, 2.66, 2.74, 3.01, 3.06], "N": [2.72, 3.34], "Ti": [2.77, 3.28]}, "guest_Voronoi_volume_A3": 13.9, "largest_move_of_the_host_A": 0.24, "guest_Bader_charge_e": -0.21, "segregation_energy_eV": -0.26}}, {"form": "in place of Cu, 1.4 Å from the plane", "such_places_per_nm2": 2.41, "r²SCAN": {"site_without_the_guest": {"neighbours": "9 Cu at a mean 2.54 Å, 1 Ti at a mean 2.67 Å and 4 N at a mean 3.41 Å", "Voronoi_volume_A3": 12.7}, "guest_to_neighbours_A": {"Cu": [2.48, 2.49, 2.53, 2.61, 2.62, 2.69, 2.72, 2.76, 2.79], "Ti": [2.71], "N": [3.0, 3.26, 3.54]}, "guest_Voronoi_volume_A3": 14.1, "largest_move_of_the_host_A": 0.2, "guest_Bader_charge_e": -0.28, "segregation_energy_eV": -0.23}}, {"form": "in place of Cu, 0.9 Å from the plane", "such_places_per_nm2": 2.41, "r²SCAN": {"site_without_the_guest": {"neighbours": "1 N at a mean 2.05 Å, 9 Cu at a mean 2.69 Å and 4 Ti at a mean 2.98 Å", "Voronoi_volume_A3": 12.8}, "guest_to_neighbours_A": {"N": [2.36], "Cu": [2.56, 2.59, 2.6, 2.6, 2.62, 2.75, 2.75, 2.94, 2.98, 3.15], "Ti": [2.93, 2.98, 3.34, 3.4]}, "guest_Voronoi_volume_A3": 14.1, "largest_move_of_the_host_A": 0.33, "guest_Bader_charge_e": -0.13, "segregation_energy_eV": -0.2}}, {"form": "in place of Cu, 3.1 Å from the plane (the tightest site)", "such_places_per_nm2": 2.41, "r²SCAN": {"site_without_the_guest": {"neighbours": "11 Cu at a mean 2.51 Å", "Voronoi_volume_A3": 11.5}, "guest_to_neighbours_A": {"Cu": [2.46, 2.59, 2.6, 2.6, 2.61, 2.61, 2.61, 2.63, 2.63, 2.65, 2.79]}, "guest_Voronoi_volume_A3": 13.1, "largest_move_of_the_host_A": 0.32, "guest_Bader_charge_e": -0.16, "segregation_energy_eV": -0.1}}], "lowest_form": {"segregation_energy_eV": {"r²SCAN": -0.59, "PBEsol": -0.59, "RPBE": -0.54}, "agreement": "The methods agree on the sign. In r²SCAN, PBEsol and RPBE the interface binds the guest. They span 0.05 eV, or 8% of the largest."}, "cohesion": {"method": "The cell is parted between its two materials by 13 Å of vacuum, with a dipole correction, and relaxed. The change in the work of separation is the guest's energy on the faces less that in its lowest form at the interface (Rice and Wang's measure), so a positive one strengthens it and a negative one embrittles it. This is ideal brittle parting, with no plasticity, and it matters only as far as the guest gathers there. r²SCAN relaxed 6 of the potential's forms on the faces. The two materials stay joined at the cell's second interface.", "lab_check": "This sort missed its lab check, of the sign of a guest's effect on adhesion. With the guest in the lowest form that counted on either face, r²SCAN (in some cases r²SCAN+rVV10) had the right sign in 12 of 13 cases where it lowers a measured adhesion, and in 6 of 11 where it raises one (3 of 11 before we found values on oxides' faces unsound, and stopped counting them). With the guest kept on the wire's face those were 9 of 13 and 9 of 11. Most of the measurements are loose, and a bare face can be far more reactive than a real one.", "with_the_guest_on_the_face_of_the_wire": {"form": "in place of Cu, 0.3 Å beyond the outermost plane of the face of Cu", "r²SCAN": {"site_without_the_guest": {"neighbours": "4 Cu at a mean 2.39 Å"}, "guest_to_neighbours_A": {"Cu": [2.58, 2.58, 2.58, 2.58]}, "largest_move_of_the_host_A": 0.01, "guest_Bader_charge_e": -0.06, "change_in_work_function_eV": -0.15, "segregation_energy_eV": -0.97}, "change_in_work_of_separation_eV_per_guest": {"r²SCAN": -0.38, "PBEsol": -0.28, "RPBE": -0.35}, "at_this_coverage": {"r²SCAN": {"J_m2": -0.07, "percent_of_the_clean_work": -5.1}}, "agreement": "The methods agree on the sign. In r²SCAN, PBEsol and RPBE it lowers the work of separation of the interface. They span 0.10 eV, or 26% of the largest."}, "with_the_guest_on_the_face_of_the_other_material": {"form": "added, 2.4 Å beyond the outermost plane of the face of TiN", "r²SCAN": {"guest_to_neighbours_A": {"Ti": [2.89, 2.89], "N": [2.93, 2.94]}, "largest_move_of_the_host_A": 0.09, "guest_Bader_charge_e": -0.4, "change_in_work_function_eV": 0.83, "segregation_energy_eV": 1.06}, "change_in_work_of_separation_eV_per_guest": {"r²SCAN": 1.66, "PBEsol": 1.85, "RPBE": 1.28}, "at_this_coverage": {"r²SCAN": {"J_m2": 0.32, "percent_of_the_clean_work": 22.2}}, "agreement": "The methods agree on the sign. In r²SCAN, PBEsol and RPBE it raises the work of this parting, which isn't the easiest. They span 0.57 eV, or 31% of the largest."}}, "structure": {"about": "The lowest form at the interface, relaxed in r²SCAN, in Å, from the guest outwards. The interface is normal to z.", "cell": [[-7.585, 5.057, 0.0], [-5.057, -7.585, 0.0], [3.792, -2.528, 23.66]], "atoms": "Ag 0.00 0.00 0.00; Cu -0.01 -2.52 -0.50; Cu -1.34 1.65 1.47; Cu 2.55 0.31 -0.49; Cu -2.61 0.24 -0.42; Cu 1.20 2.06 1.21; Cu 1.24 -1.08 -2.20; Cu 0.38 -1.98 1.87; Cu -0.05 2.68 -0.71; Cu -1.28 -1.08 -2.22; Cu 2.06 -0.14 1.87; Cu -2.00 -0.85 1.79; Cu 1.23 1.42 -2.31; Cu -1.34 1.41 -2.28; Cu 2.41 -2.10 0.00; Cu -2.58 -2.25 -0.37; Cu -2.61 2.72 -0.41; Ti -0.07 -0.13 3.81; Cu 2.50 2.83 -0.60; Cu -0.05 0.18 -4.05; Cu -1.31 -3.64 1.24; Cu -0.87 3.95 1.07; Cu 3.73 1.52 1.24; N -0.50 1.89 3.77; N 2.04 0.21 3.82; Cu -3.87 1.40 1.39; N -2.16 -0.64 3.80; Cu 1.21 -3.55 -2.35; Cu 3.72 -1.06 -2.21; Cu -1.31 -3.57 -2.32; Cu 1.26 -4.11 1.19; N 0.37 -2.31 3.83; Cu -4.31 -0.94 1.07; Cu -3.77 -1.02 -2.31; Cu 3.75 1.45 -2.33; Cu -0.04 -2.30 -4.09; Cu -3.82 1.54 -2.30; Ti 1.68 2.33 3.79; Cu 2.48 0.18 -4.08; Cu -1.38 3.98 -2.31; Cu 1.24 4.03 -2.34; Cu -2.55 0.21 -4.09; Ti -2.60 1.48 3.81; Cu 4.38 -1.23 1.77; Cu -0.06 2.72 -4.05; Ti 2.48 -1.97 3.81; Cu -0.05 -4.97 -0.58; Cu 1.41 4.45 1.81; Ti -1.73 -2.76 3.83; Cu 5.05 0.15 -0.38; Cu -5.11 0.33 -0.72; Cu 2.49 -2.30 -4.08; Cu -0.03 5.28 -0.68; Cu -2.56 -2.31 -4.09; Cu 2.48 2.72 -4.09; Ti -0.90 3.96 3.76; Cu -2.59 2.73 -4.09; Ti 4.14 0.66 3.83; Ti -4.29 -1.01 3.76; N -0.06 -0.20 5.84; Ti 0.73 -4.42 3.79; N 1.21 4.42 3.80; N 3.73 2.74 3.83; Cu 1.21 -1.05 -5.87; Cu -1.31 -1.05 -5.87; N 4.56 -1.46 3.80; Cu 1.20 1.46 -5.85; Cu -1.31 1.47 -5.86; Ti -0.47 1.91 5.89; N 2.90 -3.99 3.78; Ti 2.04 0.21 5.88; Ti -2.17 -0.64 5.88; Ti 0.36 -2.31 5.88; Cu -0.05 -4.85 -4.10; Cu 6.07 1.07 1.81; N 1.63 2.32 5.86; Cu -5.09 0.22 -4.07; N -2.59 1.48 5.84; N 2.47 -1.90 5.84; Cu -0.05 5.26 -4.08; N -1.75 -2.74 5.87; Cu -6.38 -1.08 -2.35; Cu 1.22 -3.57 -5.86; Cu -1.32 -3.58 -5.86; Cu -3.84 -1.05 -5.86; Cu 3.74 1.47 -5.87; N -0.90 4.00 5.82; Cu -2.60 5.25 -4.09; Cu -3.84 1.47 -5.87; Cu 1.22 4.00 -5.85; Cu -1.31 3.99 -5.85; N 4.15 0.63 5.87; N -4.28 -1.05 5.83; N 0.78 -4.43 5.86; N 6.25 1.06 3.80; Ti 1.19 4.43 5.87; Ti 3.73 2.74 5.93; Ti 4.58 -1.46 5.88; Cu -0.05 0.20 -7.66; Ti 2.88 -4.01 5.90; Ti -0.06 -0.20 7.97; Cu -0.05 -2.32 -7.66; Cu 2.47 0.21 -7.66; Cu -2.57 0.21 -7.65; Cu -3.85 4.00 -5.88; Cu -0.04 2.74 -7.64; N -0.48 1.90 8.00; N 2.05 0.21 8.01; N -2.17 -0.63 7.99; N 0.36 -2.32 8.01; Cu -2.59 -2.31 -7.64; Cu 2.47 2.72 -7.64; Ti 1.63 2.32 8.00; Ti -2.59 1.48 7.96; Cu -2.59 2.73 -7.65; Ti 2.47 -1.90 7.97; Ti -1.75 -2.74 7.99; Ti 6.27 1.05 5.87; Cu -6.37 -1.06 -5.85; Ti -0.90 4.00 7.97; Ti 4.15 0.64 7.99; Cu -0.05 -4.84 -7.64; Ti -4.28 -1.04 7.97; Ti 0.78 -4.43 8.00; Cu -5.12 0.20 -7.64; N 1.21 4.43 8.00; Cu -0.05 5.26 -7.64; N 3.73 2.74 8.05; N 4.58 -1.47 7.99; N 2.89 -4.00 8.00; Cu 1.21 -1.05 -9.44; Cu -5.11 2.74 -7.66; Cu -1.34 -1.08 -9.46; Cu -2.57 5.25 -7.64; Cu -1.28 1.50 -9.42; Cu 1.19 1.49 -9.46; N -0.06 -0.21 10.04; Cu -1.34 -3.55 -9.42; N 6.26 1.05 8.00; Ti -0.48 1.86 10.04; Cu -3.85 -1.03 -9.42; Cu 3.76 1.44 -9.42; Ti 2.05 0.17 10.04; Cu -3.88 1.45 -9.42; Ti -2.21 -0.63 10.04; Ti 0.36 -2.27 10.04; Cu -1.32 3.98 -9.42; Cu 1.23 4.01 -9.42; N 1.61 2.34 10.12; N 2.47 -1.90 10.04; N -1.72 -2.71 10.12; N 4.14 0.61 10.12; Cu -3.83 4.03 -9.46; Ti 1.17 4.44 10.04; N 0.81 -4.44 10.12; Ti 3.73 2.74 10.08; Ti 4.62 -1.48 10.04; Ti 2.90 -3.96 10.04; Cu -0.08 0.22 -11.18; Cu -2.60 0.25 -11.10; Cu -0.06 -2.34 -11.17; Cu -6.40 -1.06 -9.42; Cu 2.48 0.24 -11.17; Cu -6.35 1.46 -9.46; Cu 2.51 2.76 -11.10; Cu -2.57 2.70 -11.10; N 5.00 -3.58 10.00; Cu 0.03 2.82 -11.44; Ti 6.30 1.05 10.04; Cu -2.67 -2.23 -11.44; N 6.68 -1.05 10.04; Cu -0.06 5.27 -11.00; N 3.32 -6.11 10.04; Cu -5.21 0.13 -11.44; Cu -5.09 2.74 -11.18; Cu -2.50 5.18 -11.44; Cu -7.68 0.20 -11.10"}, "run_times": ["relaxations with the learned potential PET-MAD, which propose the guest's sites, 3 runs (108 to 177 atoms): 132 to 242 s each on 16 vCPUs (AMD EPYC, Intel Xeon).", "r²SCAN relaxation, 4 runs (108 to 109 atoms): 95 to 776 s each on 8 vCPUs (AMD EPYC, Intel Xeon).", "r²SCAN single point, with a search for lower electronic states, in the DFT code, 2 runs (108 to 177 atoms): 36 to 73 s each on one H200.", "r²SCAN single point, with a search for lower electronic states, in the DFT code, 9 runs (108 to 177 atoms): 894 to 4,119 s each on 16 vCPUs (AMD EPYC, Intel Xeon).", "PBEsol stresses of the perfect crystal, for its lattice, in the DFT code (1 atoms): 4 s on 16 vCPUs (AMD EPYC).", "PBEsol single point, with a search for lower electronic states, in the DFT code, 5 runs (108 to 178 atoms): 367 to 4,020 s each on 16 vCPUs (AMD EPYC, Intel Xeon).", "PBEsol single point, with a search for lower electronic states, in the DFT code, 3 runs (108 to 177 atoms): 22 to 48 s each on one H200.", "RPBE stresses of the perfect crystal, for its lattice, in the DFT code (1 atoms): 5 s on 16 vCPUs (AMD EPYC).", "RPBE single point, with a search for lower electronic states, in the DFT code, 2 runs (108 to 177 atoms): 416 to 2,877 s each on 16 vCPUs (AMD EPYC, Intel Xeon).", "RPBE single point, with a search for lower electronic states, in the DFT code, 4 runs (108 to 178 atoms): 30 to 54 s each on one H100.", "r²SCAN relaxation, 16 runs (177 to 178 atoms): 370 to 1,680 s each on 16 vCPUs (AMD EPYC, AMD EPYC 9755, Intel Xeon).", "RPBE single point, with a search for lower electronic states, in the DFT code, 2 runs (177 atoms): 39 to 46 s each on one H200.", "r²SCAN relaxation (177 atoms): 19 s on one H200.", "r²SCAN single point, with a search for lower electronic states, in the DFT code, 3 runs (177 to 178 atoms): 1,325 to 3,213 s each on 32 vCPUs (AMD EPYC, Intel Xeon).", "RPBE single point, with a search for lower electronic states, in the DFT code, in which at least one calculation stopped for want of memory, 3 runs: 227 to 1,187 s each on 16 vCPUs (AMD EPYC, Intel Xeon)."]}